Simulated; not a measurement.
{"material": "amorphous SiO₂/largely crystalline HfO₂ with an oxide layer of 75% Na and 25% Sn", "family": "dipole layers between amorphous silica and largely crystalline hafnia", "design": {"dopant": "Sn", "codopant": "Na", "share": 75}, "added_cations_1e14_per_cm2": {"Na": 5.44, "Sn": 1.81}, "method": "Learned potentials made this structure. NEP89 quenched the two films, and PET-MAD relaxed them, and then, with every mass set to 25 u, melted the middle of the stack at 5000 K, held it at 3200 K for 4.5 ps, cooled it to 1400 K in 9 ps and then to 100 K, and relaxed it. r²SCAN at 500 eV (PAW, Γ point, dipole correction) then relaxed it for up to 12 steps, towards 0.12 eV/Å. Atoms tagged 0 stayed where the potentials put them, and those tagged 2 moved as one body. The undoped stacks' and crystalline oxides' values were calculated beforehand in the DFT code, with the same PAW files. A threshold shift is the vacuum step of a blank, which is the same stack with a layer of HfO₂, less this stack's.", "check_against_measurements": "This method missed its check: for six elements, differences between mean shifts were 0.32 V off, where 0.25 was allowed and predicting no change gives 0.44. That supports a large change's direction, and not its size. The other quantities are unchecked. No measured shift was compared for Na. No measured shift was compared for Sn.", "limits": "There is no silicon channel, gate metal or fixed charge, and the layer was put at the interface by hand. The potentials have no explicit long-range electrostatics. PET-MAD's energies favour large dipoles more than r²SCAN's do, so it probably exaggerates differences between layers. The slab's free faces can set its gap. The melt's height is fixed by an assumed volume for each oxide, which the added thickness mostly repeats.", "note": "This is one small glass. Its step scatters from glass to glass by 0.6 to 1.2 V, depending on the layer, so only the mean of many is a prediction. A state's shares are as the DFT code divides it among the atoms, and another division would give other shares.", "zero_of_the_shifts": "The blank only adds HfO₂ to HfO₂, which should shift nothing, yet its vacuum step lies 0.26 ± 0.05 V from that of the stack with no layer, for an unknown cause. So the zero of these shifts is unsure by about that much, and those from the blank were mostly more negative than the measured ones.", "threshold_shift_of_all_cells_V": {"mean": -1.238, "standard_error": 0.077, "cells": 121, "mean_from_the_stack_with_no_layer": -0.966}, "r2SCAN": {"vacuum_step_hafnia_less_silica_eV": -0.852, "slab_gap_eV": 3.557, "highest_filled_state_shares": {"Si": 0.02, "O": 0.94, "Hf": 0.02, "Na": 0.02, "Sn": 0.0}, "lowest_empty_state_shares": {"Si": 0.02, "O": 0.57, "Hf": 0.1, "Na": 0.04, "Sn": 0.28}, "threshold_shift_V": -0.749, "largest_force_left_eV_per_angstrom": 0.103, "dopants": {"Na": {"effective_coordination_number": 4.28, "oxygen_bond_angstrom": 2.366, "share_of_its_oxygens_on_Si": 0.43, "share_of_its_oxygens_on_Hf": 0.57}, "Sn": {"effective_coordination_number": 4.75, "oxygen_bond_angstrom": 2.029, "share_of_its_oxygens_on_Si": 0.09, "share_of_its_oxygens_on_Hf": 0.91}}, "Si_O_Si_bridges": 47, "oxygens_on_one_Si": 3, "O_O_bonds": 0}, "structure_from_the_learned_potentials": {"cell_angstrom": [10.5, 10.5, 28.0], "elements": "Si Si Si Si O Si O O O O O O O O Si O Si O O O O Si Si O Si O Si Si O Si O Si O O Si O O Si Si O Si O O O Si O Si O O O O O O O O Si O O O Si O O O O O O Si O O O Si O O O O Hf Hf Hf O O Hf O Hf O Hf O O Hf O O Hf Hf O O Hf Hf O O Hf Hf O O O O Hf O O Hf O Hf O O Hf O O O O O O O Hf O O O O Hf Hf O O O O O Hf Hf O O O O O O O O Hf Hf Na Na Sn O Na Na Sn O O O Na Na O O O", "tags": "101101010100101010011001100100000010100100011100110111110010110101011110122222222111122111122121111111221112212121212212111211212211122212122222111111111111111", "positions_angstrom": [[5.718, 1.186, 11.017], [0.029, 0.477, 6.022], [3.087, 0.508, 12.329], [1.408, 1.119, 9.696], [0.359, 4.674, 5.382], [8.363, 2.671, 11.229], [9.82, 3.483, 7.405], [9.096, 1.197, 11.348], [0.684, 6.24, 7.592], [6.803, 10.452, 11.456], [0.181, 1.954, 5.37], [3.672, 9.9, 7.674], [10.187, 7.558, 9.776], [10.15, 7.222, 5.393], [4.477, 3.751, 9.353], [7.643, 7.976, 5.471], [10.278, 6.187, 8.923], [6.54, 6.491, 7.27], [8.519, 3.264, 5.102], [4.942, 0.054, 9.936], [1.043, 8.39, 11.854], [5.299, 6.483, 8.281], [2.772, 0.63, 7.072], [2.331, 1.22, 13.529], [8.348, 10.257, 11.082], [7.267, 3.893, 7.324], [9.726, 9.904, 8.543], [1.42, 3.924, 10.49], [4.418, 3.445, 7.773], [9.18, 8.419, 5.898], [9.658, 9.838, 5.222], [4.358, 3.107, 6.203], [4.987, 6.878, 5.191], [2.139, 1.494, 8.3], [10.221, 4.852, 12.694], [1.559, 10.446, 6.23], [3.278, 9.428, 12.537], [0.732, 6.16, 5.962], [6.57, 6.749, 5.681], [5.18, 7.99, 8.898], [3.713, 6.039, 5.854], [9.44, 8.628, 7.517], [3.912, 6.239, 7.457], [5.069, 2.49, 10.118], [4.239, 9.336, 9.155], [0.525, 10.262, 9.482], [8.556, 4.02, 8.279], [9.779, 0.637, 7.466], [4.687, 1.061, 12.427], [0.733, 0.299, 19.21], [2.232, 6.563, 5.46], [0.709, 2.531, 10.084], [5.233, 5.257, 9.39], [9.016, 8.934, 11.778], [8.367, 3.196, 9.658], [10.126, 7.791, 11.413], [7.074, 5.351, 5.031], [8.817, 5.601, 8.602], [9.051, 3.805, 12.167], [9.993, 3.36, 5.793], [0.682, 5.156, 9.768], [3.006, 8.673, 10.033], [3.708, 4.437, 5.505], [2.447, 0.87, 10.906], [3.584, 1.677, 6.114], [1.159, 4.242, 12.049], [7.146, 3.866, 5.699], [2.98, 4.025, 10.006], [3.128, 6.754, 11.923], [8.43, 9.98, 9.476], [2.663, 8.218, 11.627], [5.812, 2.971, 5.469], [0.76, 5.468, 19.305], [0.696, 6.706, 22.916], [7.699, 6.706, 22.909], [4.199, 0.087, 21.439], [5.948, 2.752, 22.539], [7.698, 0.089, 21.44], [5.948, 4.222, 21.146], [9.451, 6.751, 20.954], [9.448, 2.751, 22.546], [9.615, 8.03, 17.068], [8.391, 1.688, 15.794], [7.656, 0.446, 19.378], [9.419, 6.838, 18.765], [5.95, 6.75, 20.953], [9.449, 4.223, 21.155], [6.089, 6.877, 18.821], [0.438, 2.694, 18.376], [4.175, 6.083, 19.257], [1.471, 1.385, 15.281], [7.699, 5.337, 21.436], [7.694, 3.899, 22.966], [7.784, 7.919, 19.084], [0.699, 5.339, 21.442], [6.109, 1.664, 18.727], [6.509, 6.118, 16.992], [8.057, 2.499, 17.907], [2.334, 1.809, 18.85], [0.49, 9.373, 17.509], [0.018, 5.057, 14.205], [9.8, 6.334, 12.032], [2.445, 1.503, 20.957], [2.447, 9.475, 21.155], [9.436, 1.392, 18.881], [9.378, 0.308, 17.208], [1.905, 3.368, 15.913], [0.696, 0.089, 21.442], [5.95, 1.5, 20.956], [4.16, 9.936, 17.302], [2.445, 6.754, 20.958], [4.322, 5.044, 15.279], [4.198, 5.338, 21.438], [5.639, 3.408, 17.787], [4.2, 6.704, 22.912], [1.085, 10.005, 15.74], [9.448, 9.474, 21.15], [4.199, 3.897, 22.965], [0.565, 8.012, 19.138], [5.949, 9.472, 21.15], [3.981, 3.597, 16.414], [7.669, 5.332, 19.272], [9.504, 5.186, 17.279], [0.698, 1.457, 22.917], [5.948, 0.618, 17.084], [7.523, 4.469, 17.278], [2.448, 2.751, 22.542], [7.606, 3.486, 15.52], [7.697, 9.148, 22.967], [0.695, 9.149, 22.967], [2.567, 8.761, 17.799], [5.279, 8.444, 17.887], [2.33, 6.94, 18.803], [2.447, 8.002, 22.543], [4.199, 9.146, 22.966], [0.699, 3.9, 22.969], [7.332, 0.582, 14.533], [7.699, 1.457, 22.916], [4.219, 0.676, 19.169], [4.198, 1.455, 22.911], [2.448, 4.224, 21.153], [9.448, 1.502, 20.96], [5.949, 8.0, 22.539], [9.447, 8.001, 22.54], [2.81, 6.346, 9.63], [2.478, 5.298, 13.784], [5.404, 0.643, 14.504], [4.47, 9.635, 15.303], [6.026, 3.979, 13.874], [7.556, 9.324, 17.407], [0.947, 4.418, 17.45], [2.898, 3.589, 18.299], [1.92, 6.101, 17.034], [4.653, 2.342, 15.007], [10.063, 6.721, 15.398], [4.767, 7.13, 15.756], [2.761, 1.081, 17.033], [6.826, 2.404, 11.7], [10.108, 1.912, 15.002]]}, "structure_after_r2SCAN": {"cell_angstrom": [10.5, 10.5, 28.0], "elements": "Si Si Si Si O Si O O O O O O O O Si O Si O O O O Si Si O Si O Si Si O Si O Si O O Si O O Si Si O Si O O O Si O Si O O O O O O O O Si O O O Si O O O O O O Si O O O Si O O O O Hf Hf Hf O O Hf O Hf O Hf O O Hf O O Hf Hf O O Hf Hf O O Hf Hf O O O O Hf O O Hf O Hf O O Hf O O O O O O O Hf O O O O Hf Hf O O O O O Hf Hf O O O O O O O O Hf Hf Na Na Sn O Na Na Sn O O O Na Na O O O", "tags": "101101010100101010011001100100000010100100011100110111110010110101011110122222222111122111122121111111221112212121212212111211212211122212122222111111111111111", "positions_angstrom": [[5.739, 1.201, 10.986], [0.029, 0.477, 6.022], [3.142, 0.535, 12.265], [1.421, 1.115, 9.696], [0.359, 4.674, 5.382], [8.382, 2.684, 11.221], [9.82, 3.483, 7.405], [9.117, 1.213, 11.347], [0.684, 6.24, 7.592], [6.82, 10.473, 11.436], [0.181, 1.954, 5.37], [3.672, 9.9, 7.674], [10.209, 7.567, 9.75], [10.15, 7.222, 5.393], [4.475, 3.757, 9.35], [7.643, 7.976, 5.471], [10.282, 6.177, 8.923], [6.54, 6.491, 7.27], [8.519, 3.264, 5.102], [4.996, 0.052, 9.894], [1.042, 8.387, 11.846], [5.299, 6.483, 8.281], [2.772, 0.63, 7.072], [2.358, 1.408, 13.322], [8.359, 10.281, 11.074], [7.267, 3.893, 7.324], [9.726, 9.904, 8.543], [1.43, 3.932, 10.52], [4.418, 3.445, 7.773], [9.18, 8.419, 5.898], [9.658, 9.838, 5.222], [4.358, 3.107, 6.203], [4.987, 6.878, 5.191], [2.139, 1.494, 8.3], [10.195, 4.898, 12.696], [1.559, 10.446, 6.23], [3.264, 9.455, 12.515], [0.732, 6.16, 5.962], [6.57, 6.749, 5.681], [5.175, 7.987, 8.894], [3.713, 6.039, 5.854], [9.44, 8.628, 7.517], [3.912, 6.239, 7.457], [5.092, 2.496, 10.08], [4.252, 9.348, 9.144], [0.519, 10.267, 9.482], [8.556, 4.02, 8.279], [9.779, 0.637, 7.466], [4.717, 1.094, 12.356], [0.688, 0.73, 18.884], [2.232, 6.563, 5.46], [0.74, 2.522, 10.136], [5.24, 5.258, 9.388], [9.025, 8.952, 11.758], [8.394, 3.195, 9.651], [10.126, 7.807, 11.381], [7.074, 5.351, 5.031], [8.817, 5.601, 8.602], [9.052, 3.835, 12.151], [9.993, 3.36, 5.793], [0.679, 5.139, 9.762], [2.999, 8.704, 10.003], [3.708, 4.437, 5.505], [2.524, 0.818, 10.814], [3.584, 1.677, 6.114], [1.143, 4.298, 12.069], [7.146, 3.866, 5.699], [2.987, 4.037, 10.025], [3.139, 6.789, 11.85], [8.43, 9.993, 9.47], [2.663, 8.255, 11.59], [5.812, 2.971, 5.469], [0.718, 5.858, 18.94], [0.652, 7.141, 22.57], [7.656, 7.14, 22.562], [4.156, 0.522, 21.092], [5.905, 3.186, 22.192], [7.655, 0.524, 21.094], [5.905, 4.657, 20.8], [9.407, 7.185, 20.607], [9.404, 3.186, 22.199], [9.568, 8.423, 16.727], [8.423, 2.102, 15.48], [7.611, 0.877, 19.023], [9.373, 7.232, 18.417], [5.906, 7.184, 20.607], [9.406, 4.657, 20.808], [6.058, 7.281, 18.473], [0.397, 3.09, 17.942], [4.134, 6.483, 18.904], [1.464, 1.737, 15.008], [7.656, 5.771, 21.089], [7.651, 4.334, 22.62], [7.752, 8.321, 18.751], [0.655, 5.773, 21.095], [6.067, 2.075, 18.393], [6.5, 6.553, 16.632], [8.031, 2.923, 17.56], [2.284, 2.237, 18.517], [0.43, 9.761, 17.206], [-0.038, 5.222, 14.196], [9.76, 6.358, 11.989], [2.402, 1.937, 20.61], [2.404, 9.91, 20.808], [9.398, 1.82, 18.542], [9.35, 0.713, 16.887], [1.937, 3.756, 15.558], [0.653, 0.524, 21.095], [5.907, 1.934, 20.609], [4.072, 10.294, 17.04], [2.401, 7.188, 20.611], [4.335, 5.476, 15.005], [4.155, 5.772, 21.091], [5.624, 3.827, 17.476], [4.157, 7.138, 22.565], [1.06, 10.363, 15.449], [9.404, 9.908, 20.803], [4.156, 4.331, 22.618], [0.518, 8.403, 18.808], [5.906, 9.906, 20.803], [3.98, 4.029, 16.12], [7.626, 5.734, 18.923], [9.454, 5.585, 16.935], [0.654, 1.891, 22.57], [5.872, 1.063, 16.709], [7.486, 4.883, 16.913], [2.405, 3.186, 22.195], [7.567, 3.873, 15.17], [7.654, 9.582, 22.62], [0.652, 9.584, 22.62], [2.517, 9.125, 17.5], [5.278, 8.881, 17.601], [2.28, 7.299, 18.452], [2.404, 8.436, 22.196], [4.156, 9.581, 22.619], [0.655, 4.334, 22.622], [7.379, 0.884, 14.334], [7.655, 1.891, 22.569], [4.188, 1.091, 18.837], [4.154, 1.889, 22.564], [2.405, 4.658, 20.806], [9.404, 1.937, 20.613], [5.905, 8.434, 22.192], [9.404, 8.435, 22.193], [2.786, 6.374, 9.579], [2.418, 5.54, 13.704], [5.457, 1.042, 14.466], [4.416, 10.011, 15.066], [5.962, 4.342, 13.55], [7.521, 9.721, 17.051], [0.882, 4.824, 17.017], [2.848, 4.005, 17.971], [1.852, 6.508, 16.65], [4.645, 2.767, 14.708], [10.083, 7.166, 15.024], [4.859, 7.596, 15.29], [2.727, 1.47, 16.731], [6.842, 2.427, 11.656], [10.123, 2.296, 14.661]]}, "run_times": ["melt and quench of 2 cells with the learned potential PET-MAD, 64 runs (159 atoms): 3,221 to 5,228 s each on 4 vCPUs (AMD EPYC, Intel Xeon).", "r²SCAN relaxation, 124 runs (159 atoms): 97 to 925 s each on 16 vCPUs (AMD EPYC, Intel Xeon).", "HSE06 single point, 4 runs (159 atoms): 355 to 766 s each on 16 vCPUs (AMD EPYC, Intel Xeon)."]}